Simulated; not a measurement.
{"formula": "Sr2GeS4", "space_group": "P2_1/m", "property": "orbital make-up of the electronic states", "method": {"name": "r²SCAN+rVV10, with Löwdin's projections of the states", "program": "our DFT code", "known_error": "In our tests on 61 crystals, our DFT code and VASP agreed within 0.05 eV on a centre and 1 point on a share nine times in ten, but another choice of orbitals often changes a share by 10 to 60% of itself, and typically moves a centre by 0.1 eV, or by 0.3 for an early metal's d and 0.7 for a metal's p."}, "notes": ["Our DFT code projects the states on free atoms' orbitals, made orthogonal by Löwdin's method, and our own script averages over energy, so counts and shares are approximate.", "A shell's centre is the mean energy of the middle 80% of its filled states, over all its element's atoms, and its marks are the means around their 10% and 90% points. Its count includes its share of the bonds, so a formally empty shell has one too.", "Energies are from the valence-band top, and states are counted down to −17 eV. A shell may have gaps between its marks, so its centre is a mean and needn't be a level. Weight in a distant band can pull a mark far out, and the centre too.", "The shares of the highest filled and the lowest empty state are means over any states that are degenerate with them. Those within 0.3 eV can differ, since a flatter band nearby can outweigh that state.", "The rest of the states lies in shells that aren't named, such as most elements' outer s, or in no orbital, as between the atoms. Most metals' empty p shells aren't projected on, so their neighbours' counts and shares take in part of that weight.", "The empty d shell of Sr is projected on for the shares, and not for the counts.", "The d shell of Sr is wide enough to take in part of the neighbours' states, so its weight in the filled states can be too high.", "The remaining notes are on the crystal's structure and ground state.", "The gap in r²SCAN+rVV10 is typically 20 to 30% too narrow, by our tests."], "structure": {"cell": {"a": 6.69, "b": 6.666, "c": 8.205, "beta": 108.2}, "sites": [["Sr", "2e", 0.2214, 0.25, 0.0534], ["Sr", "2e", 0.267, 0.25, 0.5676], ["Ge", "2e", 0.7745, 0.25, 0.2003], ["S", "2e", 0.5814, 0.25, 0.375], ["S", "2e", 0.5991, 0.25, 0.9236], ["S", "4f", 0.0048, 0.0048, 0.7396]], "relaxed_in": "r²SCAN+rVV10", "starting_structure": "a calculated one from the Materials Project"}, "values": {"filled_shells": {"Ge 4s": {"electrons_per_atom": 1.2, "centre_eV": -10.1, "lower_mark_eV": -13.7, "upper_mark_eV": -6.8}, "Ge 4p": {"electrons_per_atom": 2.3, "centre_eV": null, "lower_mark_eV": null, "upper_mark_eV": -3.1}, "S 3p": {"electrons_per_atom": 5.0, "centre_eV": -1.92, "lower_mark_eV": -4.5, "upper_mark_eV": -0.7}}, "shares_within_0.3_eV_of_the_valence_band_top_percent": {"S 3p": 96, "Sr 4d": 2, "the rest": 2}, "shares_within_0.3_eV_of_the_conduction_band_bottom_percent": {"S 3p": 35, "Ge 4s": 30, "Sr 4d": 13, "Ge 4p": 2, "the rest": 19}, "shares_of_the_highest_filled_state_percent": {"S 3p": 97, "Sr 4d": 1, "the rest": 2}, "shares_of_the_lowest_empty_state_percent": {"S 3p": 37, "Ge 4s": 34, "Sr 4d": 9, "the rest": 20}}, "ground_state": {"method": "r²SCAN+rVV10", "program": "our DFT code", "energy_above_hull_meV_per_atom": 0, "magnetic_order": "none"}, "notes_on_the_results": {"notes": ["Part of Ge 4p lies far down, among the s bands, which pull its lower mark down to −12.0 eV, and can pull its centre too, which comes out at −6.43 eV, so neither is given as a value."]}, "run_times": {"this_property": ["Our DFT code, r²SCAN+rVV10 single point with density of states, 2 runs (14 atoms, 4×4×4 k-mesh, 567-point k-mesh for the density of states): 50 s each on 16 vCPUs.", "Of these, the runs added for the analysis of the shells used 13 vCPU-minutes.", "Of these, the runs added for the analysis of the band edges used 13 vCPU-minutes."]}}